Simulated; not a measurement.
{"title": "Diffusion of B through CoSi, as an interstitial", "series": ["B in silicides, between the sites", "Light impurities in CoSi, between the sites"], "method": "Plane-wave PAW DFT in VASP 6.6.1, in a neutral periodic cell of the ideal crystal, of fixed size, with no spin–orbit coupling. The supercells have no spin, though PBEsol tested the guest's main structures for a moment. The learned potentials PET-OMat-S 1.0 and PET-MAD-S 1.6 proposed structures and shaped the optimiser's steps, and give none of the values. r²SCAN relaxed them with quicker settings: a coarse 2×2×2 k-mesh, a smearing of 0.2 eV, a cutoff of 400 eV, and softer PAW datasets, some with fewer semicore shells. Those also gave the guest's force constants, by central differences with the host held still. Its final energies are single points at 500 eV, with the recommended or harder datasets, on a 5×5×5 mesh in the coarse mesh's density (Harris's energy), extrapolated from a smearing of 0.1 eV to none. For those each structure was given any symmetry that it had within 0.1 Å, and stretched to those datasets' lattice, which was relaxed at 800 eV. r²SCAN+rVV10, PBEsol and RPBE gave single points at those structures on the coarse mesh, stretched to each one's own lattice (for r²SCAN+rVV10 only to first order, by the pressure), and take r²SCAN's correction for the mesh and its force constants. Each relaxed its own gases and elements.", "search": "Between them the potentials found 13 forms and tried 55 paths. r²SCAN's runs on those that could matter numbered 14 for single points, 1 for relaxations and 4 for searches for saddles. Each new saddle that converged was followed down to its ends. Twenty random cases were searched again, harder and from another seed but with the same potentials. They gave no path that was over 0.02 eV (1%) lower. The guest may push out a host atom that stays near, but the crystal has no other defect. In a real film, grain boundaries are often much faster than the lattice.", "definitions": "A migration barrier is the highest saddle of the lowest path found on which the guest can travel without end in those directions, over its lowest form. Directions are on the conventional cell's three axes. The diffusivity is a lone interstitial's, from harmonic transition-state theory for each hop found, summed over the crystal's network of them. It counts only the guest's own vibrations, and leaves out the host's, tunnelling, recrossing, expansion, melting and changes of phase. The theory fails where a barrier is under a few kT, and an error of 0.1 eV is 0.75 decades at 400 °C. The activation energy and D₀ are those of the tangent to ln D against 1/kT. The permeability is the interstitials' steady flux times a film's thickness, with 1 bar of each named gas on one side and no guest on the other. It assumes a dilute solution, surfaces in equilibrium with the gases, and that no compound of the guest forms, so under a reactive gas it's only a coefficient, to be scaled down to the guest's real activity. A relaxation volume is the defect's swelling of the crystal at a fixed shape: the rise in the cell's pressure times its volume, over the bulk modulus for an even scaling of the perfect crystal. A free crystal's can differ much where the crystal is anisotropic or its atoms shift under pressure, and a small one even in sign. The strain energy is roughly what the even swelling would release, and hasn't been taken off.", "known_errors": "The main method was set against measurements of B, C, N or O in compounds: 1 of its activation energies was off by 8% (0.17 eV too high). That had too few cases for a verdict. Any other quantity here is unchecked. In tests, a still finer mesh moved barriers by up to 0.04 eV (3%) in eight cases, harder datasets at 600 eV by up to 0.01 eV (1%) in six, and a self-consistent density by as much in five. The fine mesh's own correction can be 0.2 eV (about 10%), so the path that the coarse one chose may not be quite the lowest. The cell's size wasn't tested. Relaxation volumes come from the coarse mesh, and were up to 12% off for five interstitials, and probably about 20% for copper's vacancy, though one doubtful test gave 50%. A hop that seemed to lie well under the highest had only one single point, which can miss its top.", "host": {"name": "CoSi", "structure": "FeSi type", "space_group": "P2_13 (198)", "r²SCAN lattice constants, Å": [4.384, 4.384, 4.384], "r²SCAN bulk modulus, under a uniform stretch with no relaxation, GPa": 252, "supercell": "128 sites, about 12 Å or more from their images", "formation energy, eV per atom": {"r²SCAN": -0.51, "r²SCAN+rVV10": -0.53, "PBEsol": -0.74, "RPBE": -0.56}, "r²SCAN mean Bader charges, e": {"Co": -0.54, "Si": 0.54}}, "values": {"migration barrier in all three dimensions, eV": {"static": {"r²SCAN": 1.62, "r²SCAN+rVV10": 1.66, "PBEsol": 1.59, "RPBE": 1.42}, "with zero-point energies": {"r²SCAN": 1.59, "r²SCAN+rVV10": 1.62, "PBEsol": 1.55, "RPBE": 1.38}}, "agreement": "r²SCAN, r²SCAN+rVV10, PBEsol and RPBE put the lowest static barrier from 1.42 to 1.66 eV, a spread of 15% of r²SCAN's value.", "diffusivity": {"log₁₀ D, with D in m²/s": {"100 °C": {"r²SCAN": -27.7, "r²SCAN+rVV10": -28.2, "PBEsol": -27.2, "RPBE": -24.9}, "400 °C": {"r²SCAN": -17.9, "r²SCAN+rVV10": -18.2, "PBEsol": -17.6, "RPBE": -16.4}, "800 °C": {"r²SCAN": -13.4, "r²SCAN+rVV10": -13.5, "PBEsol": -13.2, "RPBE": -12.4}}, "activation energy at 400 °C, eV": {"r²SCAN": 1.63, "r²SCAN+rVV10": 1.66, "PBEsol": 1.6, "RPBE": 1.43}, "log₁₀ D₀ at 400 °C, with D₀ in m²/s": {"r²SCAN": -5.7, "r²SCAN+rVV10": -5.7, "PBEsol": -5.7, "RPBE": -5.7}}, "log₁₀ of the permeability, in atoms m⁻¹ s⁻¹": {"under B₂H₆ and H₂": {"100 °C": {"r²SCAN": -33.1, "r²SCAN+rVV10": -32.6, "PBEsol": -29.6, "RPBE": -26.5}, "400 °C": {"r²SCAN": -5.9, "r²SCAN+rVV10": -5.7, "PBEsol": -4.0, "RPBE": -2.2}, "800 °C": {"r²SCAN": 6.8, "r²SCAN+rVV10": 7.0, "PBEsol": 8.0, "RPBE": 9.1}}}}, "the lowest form, in r²SCAN": {"form": "The guest lies 1.64 Å from the nearest site, which is one of Si.", "guest's nearest atoms' distances, Å": {"Si": [1.95, 1.95, 1.95], "Co": [1.98, 1.98, 1.98, 2.09]}, "guest's Bader charge, e": -1.52, "guest's Bader volume, Å³": 9.0, "quanta of the guest's vibrations, meV": [75, 92, 92], "relaxation volume, Å³": 8.1, "strain energy of the fixed cell, eV": 0.04, "atoms around the guest (x y z from it, Å)": "Si -0.54 -1.09 1.52; Si 1.09 1.52 0.54; Si -1.52 0.54 -1.09; Co 0.85 0.42 -1.74; Co 1.74 -0.85 0.42; Co -0.42 -1.74 -0.85; Co -1.21 1.21 1.21; Co -2.63 -0.89 0.43; Co -0.43 2.63 -0.89; Co 0.89 0.43 2.63; Si 1.75 -1.75 -1.75; Si 0.90 -3.14 0.46; Si 3.14 0.46 -0.90; Si -0.46 -0.90 -3.14"}, "the highest saddle for travel in all three dimensions, in r²SCAN": {"on a hop in which": "the guest moves 2.83 Å", "form": "The guest lies 1.04 Å from the nearest site, which is one of Si. Site with no atom of its own within 0.7 Å: Si (1.0 Å from the guest). An atom of Si (1.8 Å from the guest) lies off the sites, or shares one.", "guest's nearest atoms' distances, Å": {"Co": [1.74, 2.01, 2.08], "Si": [1.85]}, "guest's Bader charge, e": -0.78, "guest's Bader volume, Å³": 8.3, "quanta of the guest's vibrations across the path, meV": [57, 126], "relaxation volume, Å³": 12.3, "strain energy of the fixed cell, eV": 0.09, "atoms around the guest (x y z from it, Å)": "Co -1.64 0.04 0.58; Si 1.65 0.20 -0.81; Co 0.89 -0.78 1.62; Co -0.29 1.26 -1.63; Si -0.47 -2.19 0.39; Si -0.49 2.23 0.42; Si -1.26 -0.83 -1.82; Co 1.85 -2.10 -0.49; Si 1.80 1.41 1.74; Co -0.40 1.33 2.59; Co 0.96 -0.83 -2.73; Si -1.29 -0.82 2.63; Co 1.88 2.37 -0.50; Co 3.27 0.08 0.52; Co -2.62 -2.12 -0.47; Co -2.59 2.27 -0.49"}, "path": {"about": "These hops can be repeated without end, with any steps between forms that differ by under 0.35 Å, which are taken to have no barrier and aren't listed. Energies here are r²SCAN's with the quicker settings, which can be 0.1 eV or more off, over form A, which is the lowest. A form with no energy wasn't fully relaxed in DFT, and its shape may be a learned potential's.", "forms": {"A": {"energy, eV": 0.0, "form": "The guest lies 1.64 Å from the nearest site, which is one of Si.", "guest's nearest atoms' distances, Å": {"Si": [1.95, 1.95, 1.95], "Co": [1.98, 1.98, 1.98, 2.09]}}}, "hops": [{"from": "A", "to": "A", "in which": "the guest moves 2.83 Å", "top, eV": 1.61}]}, "run_times": ["a perfect crystal, relaxed in r²SCAN in VASP, 5 runs (2 to 12 atoms): 74 to 417 s each on 32 vCPUs (AMD EPYC, Intel Xeon).", "a perfect crystal, relaxed in PBEsol in VASP, 4 runs (2 to 12 atoms): 35 to 209 s each on 32 vCPUs (AMD EPYC, Intel Xeon).", "a perfect crystal, relaxed in RPBE in VASP, 4 runs (2 to 12 atoms): 33 to 324 s each on 32 vCPUs (AMD EPYC, Intel Xeon).", "a perfect crystal, relaxed in r²SCAN+rVV10 in VASP, 4 runs (2 to 12 atoms): 77 to 400 s each on 32 vCPUs (AMD EPYC, Intel Xeon).", "a reference gas, relaxed in r²SCAN in VASP, with its vibrations, 2 runs (2 to 8 atoms): 197 to 926 s each on 16 vCPUs (AMD EPYC).", "a reference gas, relaxed in PBEsol in VASP, with its vibrations, 2 runs (2 to 8 atoms): 195 to 347 s each on 16 vCPUs (AMD EPYC).", "a reference gas, relaxed in RPBE in VASP, with its vibrations, 2 runs (2 to 8 atoms): 90 to 338 s each on 16 vCPUs (AMD EPYC).", "a reference gas, relaxed in r²SCAN+rVV10 in VASP, with its vibrations, 2 runs (2 to 8 atoms): 550 to 2,376 s each on 16 vCPUs (AMD EPYC).", "single points in r²SCAN and r²SCAN+rVV10 in VASP, with Bader charges by critic2, and r²SCAN's levels on the fine mesh, 4 runs (128 to 129 atoms): 3,190 to 8,087 s each on 32 vCPUs (AMD EPYC, Intel Xeon).", "a PBEsol single point in VASP, on the coarse mesh, 4 runs (128 to 129 atoms): 780 to 1,331 s each on 16 vCPUs (AMD EPYC).", "a RPBE single point in VASP, on the coarse mesh, 4 runs (128 to 129 atoms): 1,059 to 1,750 s each on 16 vCPUs (AMD EPYC, Intel Xeon).", "a search for forms and paths with the learned potential PET-OMat-S 1.0, which only proposes structures (129 atoms): 1,231 s on 8 vCPUs (AMD EPYC).", "a search for forms and paths with the learned potential PET-MAD-S 1.6, which only proposes structures (129 atoms): 1,108 s on 8 vCPUs (Intel Xeon).", "the choice of the next runs, with any further paths from the learned potential PET-OMat-S 1.0, 6 runs: 1 to 3 s each on 4 vCPUs (AMD EPYC, Intel Xeon).", "a r²SCAN single point in VASP, to screen a proposed structure, 14 runs (129 atoms): 781 to 2,104 s each on 16 vCPUs (AMD EPYC, Intel Xeon).", "a r²SCAN relaxation in VASP, with the guest's force constants (129 atoms): 2,630 s on 32 vCPUs (AMD EPYC).", "a r²SCAN search for a saddle in VASP, with the guest's force constants and a descent to its ends, 3 runs (129 atoms): 2,829 to 15,166 s each on 32 vCPUs (AMD EPYC, Intel Xeon).", "a r²SCAN search for a saddle in VASP, from an elastic band, with the guest's force constants and a descent to its ends (129 atoms): 17,649 s on 32 vCPUs (Intel Xeon).", "PBEsol single points in VASP, with and without spin, 2 runs (129 atoms): 2,294 to 2,412 s each on 16 vCPUs (AMD EPYC)."]}